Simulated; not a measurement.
{"formula": "AgInO2", "space_group": "R-3m", "property": "the band gap in the modified Becke–Johnson potential, a semilocal stand-in for a hybrid", "method": {"name": "the mBJ potential, starting from the crystal as relaxed in r²SCAN", "program": "VASP 6.6.1", "run_in": "mBJ", "in_general": "Tran and Blaha's potential (2009) is made for gaps. It is self-consistent on the ground state's structure and magnetic order, without spin–orbit coupling. In our tests against measured gaps, it erred by 0.2 eV without bias for 29 common s–p semiconductors, where r²SCAN was 0.55 too low. mBJ averaged 0.7 too low for wide-gap insulators, 0.4 for empty d shells and 1.3 for copper(I). Open d shells can be far off. VASP gives the potential and its levels, and our own scripts find the band edges.", "caveats": ["The authors of mBJ fitted its two parameters to the measured band gaps of 23 solids, and this crystal may have been among them."]}, "values": {"band_gap_in_mBJ_in_eV": 1.33, "excess_of_the_least_direct_gap_over_the_band_gap_in_mBJ_in_eV": 1.07}, "structure": {"cell": {"a": 3.284, "c": 18.951}, "sites": [["Ag", "3a", 0, 0, 0], ["In", "3b", 0, 0, 0.5], ["O", "6c", 0, 0, 0.11]], "relaxed_in": "r²SCAN", "starting_structure": "a measured one from the Crystallography Open Database"}, "notes_on_the_results": {"notes": ["Band gap in mBJ, by VASP, on the structure that r²SCAN gave: 1.33 eV, indirect, from a point near k = (0.14, 0.43, 1) to Γ. The least direct gap is 2.40 eV, at Γ. Here k is in the reciprocal axes of the conventional cell.", "The potential's strength c, which follows from the cell's mean of |∇ρ|/ρ, is 1.39. Becke and Johnson's own potential has c = 1.", "Band gap in r²SCAN itself, by our DFT code in the ground state: 0.73 eV, indirect, from a point near k = (0.16, 0.42, 1) to Γ."]}, "run_times": {"this_calculation": ["VASP, mBJ ground state and band-edge search (4 atoms, 432 k-points): 41 s on 16 vCPUs (AMD EPYC)."]}}